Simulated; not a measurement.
{"material": "P6₃/mmc Ti₂AlC(0001) on Pm-3m AuZn(111)", "family": "joints between two conductors", "design": {"substrate": "AuZn", "film": "Ti2AlC", "fit": 1}, "method": "One abrupt interface between two stoichiometric slabs in vacuum, at 0 K, with the film strained to the substrate. Indices are on the axes of each space group's standard setting. Each crystal was relaxed beforehand in r²SCAN+rVV10 in VASP. The learned potential PET-MAD ranked its faces and endings, and with D3 chose the arrangement, and but for magnetic metals and some other magnets set the film's thinning and inner displacements and each slab's far face, which DFT holds as they are. r²SCAN+rVV10 in our DFT code (PAW, 480 eV, dipole correction) relaxed up to 6 Å on each side of the interface, and the same atoms of each slab alone, for up to three pairs of endings. The values are those of the pair with the highest work of separation less the cost of its two cuts, which is the potential's less what the bare slabs gain in DFT.", "check_against_measurements": {"summary": "The works were compared with published values for 30 pairs. The 6 pairs of solid elements, whose values rest on estimated surface energies, were 0.27 J/m² off (root mean square), but the 24 of a metal on a carbide, nitride or boride, mostly measured as liquid drops and then raised by 28% (the median by which the solid metals' calculated surface energies exceed their liquids' measured surface tensions), were 1.3 J/m² too high on average, and their differences hardly beat predicting none (1.15 against 1.26 J/m²). The work functions of 41 faces, nearly all of elements, were 0.31 eV off, and 0.11 eV too low on average. Works between other compounds, and the distance, are unchecked. About a fifth of the library was added after this comparison: most of its magnets, ordered alloys and semimetals, every crystal of over 24 atoms, and those with Pr, Nd or a noble gas.", "properties": {"work of separation": {"bar": "missed, with an error in a change of 1.18 J/m², against a bar of 0.45 and 1.44 for predicting no change", "least_change_taken_as_resolved": "1.45 J/m²"}, "contact potential": {"bar": "missed, with an error in a change of 0.41 eV, against a bar of 0.30 and 0.82 for predicting no change", "least_change_taken_as_resolved": "0.45 eV"}}}, "warnings": ["Nothing tests how far the two crystals would react in time, or whether this interface could be grown. Other faces, endings or oxygen contents can give very different values."], "caution": "Some of these results are doubtful; see the notes after them.", "substrate": {"formula": "AuZn", "space_group": "Pm-3m", "lattice_lengths_A": [3.14, 3.14, 3.14], "face": "(111)", "cells_in_the_ending": 1, "outer_planes_before_relaxing": "Zn, Au at 0.9 Å, Zn at 1.8 Å, Au at 2.7 Å", "on_the_relaxed_bare_face": "each element's outermost atom lies at a depth of 0.0 Å for Zn and 0.5 Å for Au", "bare_work_function_eV": 4.48}, "film": {"formula": "Ti2AlC", "space_group": "P6_3/mmc", "lattice_lengths_A": [3.052, 3.052, 13.682], "face": "(0001)", "cells_in_the_ending": 1, "outer_planes_before_relaxing": "Ti, C at 1.1 Å, Ti at 2.3 Å", "on_the_relaxed_bare_face": "each element's outermost atom lies at a depth of 0.0 Å for Ti, 1.2 Å for C and 4.6 Å for Al", "note": "The lattice lengths are the unstrained crystal's, and the bare levels the strained film's.", "bare_work_function_eV": 4.75}, "fit": "9 cells of Ti₂AlC(0001) on 4 of AuZn(111), with [2-1-10] along [10-1], in 68.3 Å² and 128 atoms; the film is strained by −3.0% and −3.0% in the plane and +1.6% along its normal", "values": {"work_of_separation_J_per_m2": 3.72, "shortest_distance_across_A": 2.65, "contact_potential_eV": 0.27}, "standard_errors": {}, "definitions": {"work_of_separation_J_per_m2": "The energy to part the interface into two relaxed slabs, with the film still strained.", "shortest_distance_across_A": "The shortest distance between an atom of the substrate and one of the film.", "contact_potential_eV": "The film's work function less the substrate's, on the bare faces that join."}, "search": ["the learned potential PET-MAD, with D3's dispersion, relaxed 64 placings of 4 pairs of endings, and has a work of separation of 4.04 J/m² for this one", "AuZn ends, before relaxing and in one cell of its face, in Zn, Au at 0.9 Å, Zn at 1.8 Å, Au at 2.7 Å", "Ti₂AlC ends, before relaxing and in one cell of its face, in Ti, C at 1.1 Å, Ti at 2.3 Å"], "other_endings": ["in the same DFT with AuZn ending in Au, Zn at 0.9 Å, Au at 1.8 Å, Zn at 2.7 Å, which ranks 0.12 J/m² behind: contact potential +0.13 eV and work of separation 3.61 J/m², with a bare work function of 4.62 eV for AuZn and Ti–Au nearest across (its joined cell's furthest atom, of Au, moved 0.66 Å)", "in the same DFT with AuZn ending in Au, Zn at 0.9 Å, Au at 1.8 Å, Zn at 2.7 Å and Ti₂AlC ending in Al, Ti at 2.3 Å, which ranks 1.34 J/m² behind: contact potential −0.42 eV and work of separation 2.41 J/m², with a bare work function of 4.62 eV for AuZn, a bare work function of 4.20 eV for Ti₂AlC and Al–Au nearest across (its joined cell's furthest atom, of Au, moved 1.65 Å; less sure, for a rearranged joined cell)"], "bonding": "shortest distance across 2.65 Å (Ti–Zn, the film's atom first); contacts within 1.17 times their covalent radii and 0.7 Å of both atoms' shortest: Ti–Zn 19.0 per nm² at 2.65–3.04 Å, Ti–Au 16.1 per nm² at 2.67–3.08 Å", "structure": {"cell_A": [[8.881, 0.0, 0.0], [-4.44, 7.691, 0.0], [0.0, 0.0, 38.4]], "symbols": "Au Zn Au Zn Au Zn Au Zn Au Zn Au Zn Au Zn Au Zn Au Zn Au Zn Au Zn Au Zn Au Zn Au Zn Au Zn Au Zn Au Zn Au Zn Au Zn Au Zn Au Zn Au Zn Au Zn Au Zn Au Zn Au Zn Au Zn Au Zn Al Ti C Ti Al Ti C Ti Al Ti C Ti Al Ti C Ti Al Ti C Ti Al Ti C Ti Al Ti C Ti Al Ti C Ti Al Ti C Ti Al Ti C Ti Al Ti C Ti Al Ti C Ti Al Ti C Ti Al Ti C Ti Al Ti C Ti Al Ti C Ti Al Ti C Ti Al Ti C Ti", "substrate_atoms": 56, "positions_from_the_learned_potential_A": [[0.0, 2.56, 6.82], [2.22, 1.28, 7.22], [4.44, 7.69, 8.19], [-0.01, 2.56, 9.37], [2.22, 1.28, 10.1], [8.88, 0.0, 11.0], [0.0, 2.56, 11.96], [2.22, 1.28, 12.87], [4.43, 7.67, 13.69], [0.05, 2.4, 14.71], [2.46, 1.43, 15.45], [0.27, 0.34, 16.41], [-0.97, 2.36, 17.83], [1.63, 2.39, 17.74], [-2.22, 6.4, 6.82], [0.0, 5.12, 7.22], [6.66, 3.84, 8.19], [-2.23, 6.41, 9.37], [-0.0, 5.12, 10.1], [6.66, 3.85, 11.0], [-2.22, 6.41, 11.96], [-0.0, 5.13, 12.87], [-2.17, 3.86, 13.7], [-2.14, 6.44, 14.85], [-0.07, 4.81, 15.55], [6.26, 3.79, 16.37], [2.77, 0.08, 17.89], [-1.08, 5.19, 17.92], [4.44, 2.56, 6.82], [6.66, 1.28, 7.22], [0.0, 7.69, 8.19], [4.43, 2.56, 9.37], [6.66, 1.28, 10.1], [4.44, 0.0, 11.0], [4.44, 2.56, 11.96], [6.66, 1.28, 12.87], [4.41, 0.03, 13.73], [4.51, 2.77, 14.71], [6.61, 1.23, 15.49], [0.33, 7.21, 16.41], [3.79, 3.8, 17.73], [5.25, 1.62, 17.83], [2.22, 6.4, 6.82], [4.44, 5.12, 7.22], [2.22, 3.84, 8.19], [2.21, 6.41, 9.37], [4.44, 5.12, 10.1], [2.22, 3.85, 11.0], [2.22, 6.41, 11.96], [4.44, 5.13, 12.87], [2.22, 3.85, 13.82], [2.08, 6.34, 14.68], [4.36, 5.43, 15.49], [1.41, 4.91, 17.74], [2.7, 7.18, 17.85], [5.29, 5.94, 17.89], [2.35, 7.14, 31.58], [0.87, 6.29, 29.32], [5.31, 0.3, 28.14], [2.35, 7.14, 26.97], [0.87, 6.29, 24.69], [2.33, 7.14, 22.42], [5.3, 0.32, 21.24], [0.84, 6.31, 20.04], [-3.57, 7.14, 31.58], [3.83, 6.29, 29.32], [8.27, 0.3, 28.14], [-3.57, 7.14, 26.97], [3.83, 6.29, 24.69], [-3.58, 7.14, 22.43], [8.26, 0.29, 21.24], [3.81, 6.26, 20.12], [-0.61, 7.14, 31.58], [-2.09, 6.29, 29.32], [2.35, 0.3, 28.14], [-0.61, 7.14, 26.97], [-2.09, 6.29, 24.69], [-0.61, 7.15, 22.42], [2.34, 0.32, 21.27], [-2.1, 6.28, 20.15], [3.83, 4.58, 31.58], [2.35, 3.72, 29.32], [2.35, 5.43, 28.14], [3.83, 4.58, 26.97], [2.35, 3.72, 24.69], [3.82, 4.58, 22.42], [2.32, 5.44, 21.23], [2.34, 3.72, 20.09], [-2.09, 4.58, 31.58], [5.31, 3.72, 29.32], [5.31, 5.43, 28.14], [-2.09, 4.58, 26.97], [5.31, 3.72, 24.69], [-2.09, 4.57, 22.42], [5.3, 5.42, 21.27], [5.35, 3.73, 20.01], [0.87, 4.58, 31.58], [-0.61, 3.72, 29.32], [-0.61, 5.43, 28.14], [0.87, 4.58, 26.97], [-0.61, 3.72, 24.69], [0.87, 4.57, 22.42], [-0.6, 5.44, 21.26], [-0.56, 3.73, 20.1], [5.31, 2.01, 31.58], [3.83, 1.16, 29.32], [3.83, 2.87, 28.14], [5.31, 2.01, 26.97], [3.83, 1.16, 24.69], [5.32, 2.03, 22.41], [3.85, 2.89, 21.24], [3.81, 1.2, 20.1], [-0.61, 2.01, 31.58], [6.79, 1.16, 29.32], [6.79, 2.87, 28.14], [-0.61, 2.01, 26.97], [6.79, 1.16, 24.69], [-0.61, 2.01, 22.41], [6.8, 2.87, 21.23], [6.78, 1.16, 20.09], [2.35, 2.01, 31.58], [0.87, 1.16, 29.32], [0.87, 2.87, 28.14], [2.35, 2.01, 26.97], [0.87, 1.16, 24.69], [2.35, 2.02, 22.42], [0.88, 2.84, 21.24], [0.85, 1.13, 20.05]], "relaxed_positions_A": [[0.0, 2.56, 6.82], [2.22, 1.28, 7.22], [4.44, 7.69, 8.19], [-0.01, 2.56, 9.37], [2.22, 1.28, 10.1], [8.88, 0.0, 11.0], [0.0, 2.56, 11.96], [2.22, 1.28, 12.87], [4.4, 7.68, 13.68], [0.07, 2.4, 14.77], [2.46, 1.38, 15.44], [0.25, 0.29, 16.42], [-0.92, 2.34, 17.82], [1.66, 2.41, 17.71], [-2.22, 6.4, 6.82], [0.0, 5.12, 7.22], [6.66, 3.84, 8.19], [-2.23, 6.41, 9.37], [-0.0, 5.12, 10.1], [6.66, 3.85, 11.0], [-2.22, 6.41, 11.96], [0.0, 5.13, 12.87], [-2.19, 3.85, 13.69], [-2.16, 6.45, 14.81], [-0.12, 4.84, 15.52], [6.28, 3.8, 16.41], [2.74, 0.08, 17.89], [-1.04, 5.19, 17.92], [4.44, 2.56, 6.82], [6.66, 1.28, 7.22], [0.0, 7.69, 8.19], [4.43, 2.56, 9.37], [6.66, 1.28, 10.1], [4.44, 0.0, 11.0], [4.44, 2.56, 11.96], [6.66, 1.28, 12.87], [4.42, 0.05, 13.71], [4.48, 2.8, 14.76], [6.61, 1.26, 15.46], [0.29, 7.26, 16.41], [3.8, 3.8, 17.71], [5.28, 1.67, 17.81], [2.22, 6.4, 6.82], [4.44, 5.12, 7.22], [2.22, 3.84, 8.19], [2.21, 6.41, 9.37], [4.44, 5.12, 10.1], [2.22, 3.85, 11.0], [2.22, 6.41, 11.96], [4.44, 5.13, 12.87], [2.19, 3.86, 13.85], [2.07, 6.35, 14.73], [4.37, 5.41, 15.46], [1.43, 4.91, 17.7], [2.64, 7.2, 17.83], [5.29, 5.91, 17.87], [2.34, 7.14, 31.59], [0.85, 6.29, 29.33], [5.29, 0.31, 28.14], [2.33, 7.14, 26.97], [0.85, 6.29, 24.7], [2.32, 7.14, 22.39], [5.29, 0.32, 21.2], [0.82, 6.31, 20.02], [-3.58, 7.14, 31.59], [3.81, 6.29, 29.33], [8.25, 0.31, 28.14], [-3.59, 7.14, 26.97], [3.81, 6.29, 24.7], [-3.59, 7.14, 22.41], [8.26, 0.29, 21.21], [3.8, 6.26, 20.07], [-0.62, 7.14, 31.59], [-2.11, 6.29, 29.33], [2.33, 0.31, 28.14], [-0.63, 7.14, 26.97], [-2.11, 6.29, 24.7], [-0.62, 7.16, 22.41], [2.33, 0.32, 21.25], [-2.11, 6.28, 20.13], [3.82, 4.58, 31.59], [2.33, 3.72, 29.33], [2.33, 5.43, 28.14], [3.81, 4.58, 26.97], [2.33, 3.73, 24.7], [3.81, 4.57, 22.39], [2.32, 5.43, 21.2], [2.33, 3.72, 20.06], [-2.1, 4.58, 31.59], [5.29, 3.72, 29.33], [5.29, 5.43, 28.14], [-2.11, 4.58, 26.97], [5.29, 3.73, 24.7], [-2.1, 4.57, 22.41], [5.29, 5.41, 21.25], [5.35, 3.73, 19.99], [0.86, 4.58, 31.59], [-0.63, 3.72, 29.33], [-0.63, 5.43, 28.14], [0.85, 4.58, 26.97], [-0.63, 3.73, 24.7], [0.86, 4.58, 22.4], [-0.61, 5.44, 21.26], [-0.58, 3.73, 20.08], [5.3, 2.01, 31.59], [3.81, 1.16, 29.33], [3.81, 2.87, 28.14], [5.29, 2.02, 26.97], [3.81, 1.16, 24.7], [5.3, 2.02, 22.39], [3.84, 2.89, 21.21], [3.8, 1.2, 20.07], [-0.62, 2.01, 31.59], [6.77, 1.16, 29.33], [6.77, 2.87, 28.14], [-0.63, 2.02, 26.97], [6.77, 1.16, 24.7], [-0.62, 2.0, 22.39], [6.8, 2.87, 21.22], [6.78, 1.16, 20.06], [2.34, 2.01, 31.59], [0.85, 1.16, 29.33], [0.85, 2.87, 28.14], [2.33, 2.02, 26.97], [0.85, 1.16, 24.7], [2.34, 2.02, 22.4], [0.86, 2.85, 21.22], [0.85, 1.13, 20.03]], "largest_force_eV_per_A": 0.015}, "notes_on_the_results": {"warnings": ["The joined cell has rearranged, moving an atom of Zn in AuZn by 1.8 Å, and another search could end elsewhere.", "Alone, the slab of AuZn has rearranged, moving an atom of Zn by 1.9 Å. Its bare levels are that slab's, and the work is measured against it."]}, "run_times": ["structure search with the learned potential PET-MAD and D3 (128 atoms): 248 s on 16 vCPUs (AMD EPYC).", "r²SCAN+rVV10 relaxation of a slab in our DFT code, 7 runs (56 to 128 atoms): 76 to 411 s each on 16 vCPUs (Intel Xeon).", "r²SCAN+rVV10 single point of a slab in our DFT code, 7 runs (56 to 128 atoms): 49 to 395 s each on 16 vCPUs (Intel Xeon)."]}